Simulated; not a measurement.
{"material": "AlN with B on 6.25% of the cation sites, stress-free", "series": ["AlN with n B on cation sites, in a cell of 48 formula units, stress-free: the number n changes"], "method": "Plane-wave PAW DFT in our DFT code, with static nuclei, in a neutral periodic cell of 48 formula units, Al45B3N48. Structures were searched with the learned potential PET-MAD, which also proposed the steps, and relaxed on r²SCAN+rVV10's forces at the k-point (¼, ¼, ¼). Values in r²SCAN, PBEsol and LDA are each relaxed again in that functional, on its own lattice, and HSE06's are single points on the r²SCAN+rVV10 structures. Energies, gaps and charges are taken on four k-points that include Γ, after a search for lower electronic states, which also tries spin in the main method, and in the others if the gap is narrow. A gap is between the last filled and the first empty level there, a defect's included. The smooth cutoff is centred at 570 eV, or 510 eV in HSE06. The cell's size and c/a are free, and it keeps its hexagonal or cubic shape. The cations are in one fixed quasi-random arrangement. Coordinations are Hoppe's effective ones, with their weighted bond lengths. The layered structure is the wurtzite's own cell, relaxed with each column's mean buckling held at zero, so it needn't be a minimum. Rock salt and zinc blende have a quasi-random arrangement of their own. Two cells' levels are lined up by the mean electrostatic potential at their N atoms. There is no vibrational, surface or interface energy.", "known_errors": ["The checks against measurements give mean differences, for r²SCAN+rVV10 unless another method is named. Our marks were set beforehand. A value's is in brackets, and changes between compositions or stresses have to be within 50% of their size, with 80% going the right way.", "The lattice constant a, against AlScN and GaScN films: 0.8% off on 13 values (mark 1%); the changes are 31% off; 9 of 9 go the right way. This met our marks.", "The ratio c/a, against AlScN, AlBN, GaScN and ZnMgO films: 0.9% off on 20 values (mark 1.5%); the changes are 33% off; 12 of 12 go the right way. This met our marks.", "The HSE06 gap, against AlScN, AlBN, AlYN and ZnMgO films: 12% off on 13 values (mark 10%); the changes are 39% off; 7 of 8 go the right way. This missed our marks.", "The dopant's share past which rock salt is lower than wurtzite, against where it first appears in films: 33% off on 4 values (mark 25%). This missed our marks. It's 49% against 35 to 40% in AlScN, 37% against 58% in ZnMgO, and 19% against 30% in AlCrN.", "Other dopants weren't checked, nor the effects of vacancies or strain.", "VASP's r²SCAN+rVV10 differs by 1% on 7 energies (of 339 meV per formula unit on average).", "In undoped crystals, on 33 energies (of 350 meV per formula unit on average), the differences from the RPA are 3% for r²SCAN+rVV10, 5% for r²SCAN, 9% for PBEsol, 6% for LDA and 4% for HSE06.", "A doped cell's stress-free phases are searched twice, the second time harder. So a lower form may remain.", "Another quasi-random arrangement of the dopants changed 36 energies between phases by 5% on average, and 27 meV per formula unit at most."], "energy_over_the_wurtzite_phase_meV_per_formula_unit": {"layered hexagonal (held flat)": {"r²SCAN+rVV10": 264.8, "r²SCAN": 272.6, "PBEsol": 235.6, "LDA": 236.4, "HSE06": 264.5, "methods_agree_on_the_sign": "yes"}, "rock salt": {"r²SCAN+rVV10": 357.6, "r²SCAN": 392.9, "PBEsol": 275.6, "LDA": 266.6, "HSE06": 350.2, "methods_agree_on_the_sign": "yes"}, "zinc blende": {"r²SCAN+rVV10": 45.2, "r²SCAN": 45.5, "PBEsol": 42.5, "LDA": 42.9, "HSE06": 49.5, "methods_agree_on_the_sign": "yes"}}, "lowest_of_these": {"r²SCAN+rVV10": "wurtzite", "r²SCAN": "wurtzite", "PBEsol": "wurtzite", "LDA": "wurtzite", "HSE06": "wurtzite"}, "changes": {"from": "AlN, stress-free", "the layered hexagonal (held flat) phase's energy over the wurtzite phase's, in meV per formula unit": {"r²SCAN+rVV10": 47.4, "r²SCAN": 45.2, "PBEsol": 50.9, "LDA": 55.2, "HSE06": 48.6, "methods_agree_on_the_sign": "yes"}, "the rock salt phase's energy over the wurtzite phase's, in meV per formula unit": {"r²SCAN+rVV10": 56.7, "r²SCAN": 50.7, "PBEsol": 66.9, "LDA": 72.6, "HSE06": 59.8, "methods_agree_on_the_sign": "yes"}, "the zinc blende phase's energy over the wurtzite phase's, in meV per formula unit": {"r²SCAN+rVV10": -2.7, "r²SCAN": -2.8, "PBEsol": -2.0, "LDA": -2.2, "HSE06": -2.8, "methods_agree_on_the_sign": "too close to tell"}, "the wurtzite phase's gap, in eV": {"r²SCAN+rVV10": 0.04, "r²SCAN": 0.04, "PBEsol": 0.04, "LDA": 0.03, "HSE06": 0.05, "methods_agree_on_the_sign": "too close to tell"}, "the wurtzite phase's last filled and first empty levels, in eV": {"HSE06": [0.12, 0.16]}}, "phases": {"wurtzite": {"search": "PET-MAD relaxed 51 starts, of which 51 kept this phase, and r²SCAN+rVV10 refined 2.", "r²SCAN+rVV10": {"a_A": 3.071, "c_A": 4.924, "c_over_a": 1.603, "mean_u": 0.3813, "least_and_most_buckling_of_a_column_A": [0.53, 0.71], "volume_per_cation_site_A3": 20.12, "by_element": {"Al": {"coordination": 4.0, "bond_A": 1.884, "bader_charge_e": 2.5}, "B": {"coordination": 4.0, "bond_A": 1.664, "bader_charge_e": 2.19}, "N": {"coordination": 3.9, "bond_A": 1.86, "bader_charge_e": -2.48}}}, "r²SCAN": {"a_A": 3.075, "c_A": 4.931}, "PBEsol": {"a_A": 3.08, "c_A": 4.933}, "LDA": {"a_A": 3.056, "c_A": 4.895}, "gap_eV": {"r²SCAN+rVV10": 4.93, "r²SCAN": 4.94, "PBEsol": 4.15, "LDA": 4.45, "HSE06": 5.68}}, "layered hexagonal (held flat)": {"r²SCAN+rVV10": {"a_A": 3.224, "c_A": 4.244, "c_over_a": 1.316, "mean_u": 0.5, "least_and_most_buckling_of_a_column_A": [0.0, 0.0], "volume_per_cation_site_A3": 19.1, "by_element": {"Al": {"coordination": 4.4, "bond_A": 1.926, "bader_charge_e": 2.52}, "B": {"coordination": 3.0, "bond_A": 1.567, "bader_charge_e": 2.25}, "N": {"coordination": 3.9, "bond_A": 1.868, "bader_charge_e": -2.51}}}, "r²SCAN": {"a_A": 3.226, "c_A": 4.257}, "PBEsol": {"a_A": 3.237, "c_A": 4.243}, "LDA": {"a_A": 3.214, "c_A": 4.195}, "gap_eV": {"r²SCAN+rVV10": 3.69, "r²SCAN": 3.72, "PBEsol": 3.02, "LDA": 3.24, "HSE06": 4.42}, "last_filled_and_first_empty_levels'_shifts_from_the_wurtzite_phase_eV": {"HSE06": [1.32, 0.06]}}, "rock salt": {"search": "PET-MAD relaxed 59 starts, of which 59 kept this phase, and r²SCAN+rVV10 refined 2.", "r²SCAN+rVV10": {"a_A": 4.038, "volume_per_cation_site_A3": 16.46, "by_element": {"Al": {"coordination": 5.8, "bond_A": 2.013, "bader_charge_e": 2.54}, "B": {"coordination": 3.0, "bond_A": 1.501, "bader_charge_e": 2.26}, "N": {"coordination": 4.9, "bond_A": 1.915, "bader_charge_e": -2.53}}}, "r²SCAN": {"a_A": 4.043}, "PBEsol": {"a_A": 4.048}, "LDA": {"a_A": 4.014}, "gap_eV": {"r²SCAN+rVV10": 4.0, "r²SCAN": 4.04, "PBEsol": 3.27, "LDA": 3.28, "HSE06": 4.74}, "last_filled_and_first_empty_levels'_shifts_from_the_wurtzite_phase_eV": {"HSE06": [0.84, -0.1]}}, "zinc blende": {"search": "PET-MAD relaxed 51 starts, of which 51 kept this phase, and r²SCAN+rVV10 refined 2.", "r²SCAN+rVV10": {"a_A": 4.321, "volume_per_cation_site_A3": 20.17, "by_element": {"Al": {"coordination": 4.0, "bond_A": 1.885, "bader_charge_e": 2.49}, "B": {"coordination": 3.9, "bond_A": 1.667, "bader_charge_e": 2.17}, "N": {"coordination": 3.9, "bond_A": 1.862, "bader_charge_e": -2.47}}}, "r²SCAN": {"a_A": 4.326}, "PBEsol": {"a_A": 4.331}, "LDA": {"a_A": 4.297}, "gap_eV": {"r²SCAN+rVV10": 3.82, "r²SCAN": 3.86, "PBEsol": 3.11, "LDA": 3.17, "HSE06": 4.47}, "last_filled_and_first_empty_levels'_shifts_from_the_wurtzite_phase_eV": {"HSE06": [-0.15, -1.36]}}}, "r²SCAN+rVV10_structure_of_the_wurtzite_phase": {"cell_A": [[9.214, 0.0, 0.0], [0.0, 10.64, 0.0], [0.0, 0.0, 9.849]], "fractional_positions": {"Al": "0.0004 0.9978 0.0000; 0.1679 0.2481 0.0006; 0.9983 0.1659 0.2498; 0.1689 0.4154 0.2503; 0.0032 0.0002 0.5004; 0.1684 0.2439 0.5002; 0.9992 0.1655 0.7512; 0.1707 0.4144 0.7504; 0.0004 0.5000 0.0005; 0.1678 0.7513 0.9998; 0.9970 0.6666 0.2505; 0.1714 0.9184 0.2550; 0.0024 0.5007 0.5006; 0.1721 0.7527 0.5006; 0.9993 0.6670 0.7504; 0.1703 0.9172 0.7436; 0.3343 0.9995 0.9983; 0.4994 0.2522 0.9934; 0.3369 0.1629 0.2533; 0.5011 0.4213 0.2488; 0.4988 0.2498 0.5044; 0.3354 0.1697 0.7448; 0.3354 0.4989 0.9937; 0.5037 0.7496 0.0041; 0.3379 0.6640 0.2497; 0.5002 0.9156 0.2545; 0.3373 0.4966 0.5049; 0.4975 0.7526 0.4940; 0.3390 0.6632 0.7507; 0.4985 0.9171 0.7437; 0.6653 0.9999 0.9995; 0.8329 0.2513 0.0011; 0.6654 0.1690 0.2499; 0.8306 0.4237 0.2511; 0.6617 0.0026 0.5007; 0.8333 0.2517 0.5002; 0.6652 0.1723 0.7509; 0.8278 0.4171 0.7501; 0.6641 0.5033 0.9985; 0.8286 0.7473 0.0044; 0.8284 0.9128 0.2510; 0.6607 0.5002 0.4982; 0.8305 0.7483 0.4943; 0.6617 0.6627 0.7488; 0.8307 0.9146 0.7493", "B": "0.3352 0.0012 0.5039; 0.5002 0.4170 0.7524; 0.6650 0.6669 0.2532", "N": "0.9991 0.9957 0.1931; 0.1689 0.2469 0.1931; 0.9988 0.1664 0.4405; 0.1699 0.4135 0.4431; 0.9989 0.9980 0.6912; 0.1654 0.2486 0.6905; 0.9993 0.1658 0.9431; 0.1664 0.4152 0.9411; 0.0017 0.4999 0.1921; 0.1681 0.7512 0.1928; 0.0031 0.6695 0.4412; 0.1859 0.9262 0.4491; 0.0006 0.4995 0.6923; 0.1700 0.7468 0.6917; 0.9989 0.6680 0.9433; 0.1683 0.9174 0.9363; 0.3362 0.9978 0.1877; 0.4999 0.2539 0.1871; 0.3360 0.1485 0.4488; 0.4980 0.4134 0.4371; 0.3355 0.0030 0.6708; 0.5002 0.2694 0.6976; 0.3338 0.1651 0.9365; 0.5015 0.4175 0.9213; 0.3341 0.4991 0.1856; 0.5181 0.7427 0.1997; 0.3335 0.6628 0.4411; 0.4819 0.9263 0.4475; 0.3518 0.4901 0.6990; 0.5008 0.7498 0.6852; 0.3357 0.6678 0.9425; 0.4993 0.9154 0.9374; 0.6649 0.0010 0.1922; 0.8319 0.2543 0.1924; 0.6655 0.1689 0.4418; 0.8322 0.4201 0.4429; 0.6653 0.0039 0.6914; 0.8340 0.2508 0.6913; 0.6671 0.1670 0.9413; 0.8316 0.4183 0.9421; 0.6647 0.5191 0.1948; 0.8143 0.7401 0.1987; 0.6635 0.6673 0.4215; 0.8315 0.9173 0.4420; 0.6475 0.4917 0.6939; 0.8292 0.7459 0.6869; 0.6655 0.6672 0.9372; 0.8323 0.9142 0.9424"}}, "run_times": ["one phase's search with PET-MAD, and its r²SCAN+rVV10 relaxations in our DFT code, 3 runs (96 atoms): 127 to 153 s each on 4 vCPUs (AMD EPYC).", "one phase's search with PET-MAD, and its r²SCAN+rVV10 relaxations in our DFT code, 3 runs (96 atoms): 111 to 207 s each on 8 vCPUs (AMD EPYC).", "one route's r²SCAN+rVV10 relaxations and elastic bands in our DFT code, with starts and steps from PET-MAD (96 atoms): 661 s on 4 vCPUs (AMD EPYC).", "r²SCAN+rVV10 single points in our DFT code, with a search for lower electronic states and Bader charges (96 atoms): 220 s on 16 vCPUs (AMD EPYC).", "the phases, bands and saddle relaxed again in r²SCAN, in our DFT code, with steps from PET-MAD (96 atoms): 233 s on 8 vCPUs (AMD EPYC).", "r²SCAN single points in our DFT code, with a search for lower electronic states (96 atoms): 57 s on 16 vCPUs (AMD EPYC).", "the phases, bands and saddle relaxed again in PBEsol, in our DFT code, with steps from PET-MAD (96 atoms): 384 s on 8 vCPUs (AMD EPYC).", "PBEsol single points in our DFT code, with a search for lower electronic states (96 atoms): 32 s on 16 vCPUs (AMD EPYC).", "the phases, bands and saddle relaxed again in LDA, in our DFT code, with steps from PET-MAD (96 atoms): 245 s on 8 vCPUs (AMD EPYC).", "LDA single points in our DFT code, with a search for lower electronic states (96 atoms): 27 s on 16 vCPUs (AMD EPYC).", "HSE06 single points in our DFT code, with a search for lower electronic states (96 atoms): 37 s on one H200."]}